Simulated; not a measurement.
{"formula": "Co5Zn", "space_group": "P-62m", "property": "relaxed structure and formation energy", "method": {"name": "r²SCAN", "program": "dft", "known_error": "On magnetic metals in our tests, it missed measured formation enthalpies by 0.08 eV per atom and volumes by 2% on average. Its competing phases and elements may have used any of our builds. Put on one zero, their energies agreed within 0.13 meV per atom in nine of ten, but about one magnetic run in fifty ended in another state."}, "notes": ["A learned potential took the relaxation's first steps, and DFT finished it. No distortion of lower symmetry was looked for, except any that an order of spins or orbitals brings, so the crystal may be unstable against one.", "The hull is built from a list of measured and predicted phases of these elements, in the same method. Most of those were relaxed by a learned potential and then loosely by DFT, which in a few left the potential's cell as it was.", "In our tests the cohesive energies of 22 transition metals missed by 0.4 eV per atom on average, and a compound carries its elements' errors in proportion.", "The states at the Fermi level are averaged over about 0.1 eV.", "A label such as Co1 counts that element's sites, in the structure's order.", "The formation energy is relative to ferromagnetic fcc Co (lower in r²SCAN than its usual form) and hcp Zn.", "Our list of phases has no other structure of this formula, so none was compared.", "r²SCAN puts the magnetic metals Cr, Fe and Co too low in energy beside many of their compounds, so one that has been made can seem unstable, most of all where that element is among its competing phases. In our tests, the formation energies of CoSb, Co₂P, Zr₂Co, HfCo₂, FeGe, FeSi and Cr₃Si lay about 0.1 to 0.2 eV per atom above measured ones, but those of Pt's alloys with Cr or Fe (CrPt₃, FePt, FePt₃ and Fe₃Pt) lay about as far below.", "r²SCAN can give a metal moments that are too large, or that the real one lacks, and can choose the wrong order."], "values": {"formation_energy_eV_per_atom": 0.043, "energy_above_hull_meV_per_atom": 63, "cohesive_energy_eV_per_atom": 4.14, "band_gap_eV": 0.0, "states_at_fermi_level_per_eV_per_atom": 0.61, "unenhanced_sommerfeld_coefficient_mJ_per_K2_per_mol_of_atoms": 1.44, "density_g_per_cm3": 9.04, "volume_Å3_per_atom": 11.02, "magnetic_order": "ferromagnetic", "kind_of_order_is_decided_in_this_method": true, "net_moment_μB_per_formula_unit": 8.67, "dimensions_of_bonding": 3, "is_polar": false, "nearest_neighbours_Å": {"Co–Co": 2.48, "Co–Zn": 2.49}, "neighbours": {"Co1": "9 Co (3 at 2.49 and 6 at 2.50 Å) and 3 Zn at 2.49 Å [anticuboctahedron]", "Co2": "10 Co (4 at 2.48, 4 at 2.50 and 2 at 2.53 Å) and 2 Zn at 2.51 Å [anticuboctahedron]", "Zn": "12 Co (6 at 2.49 and 6 at 2.51 Å) [anticuboctahedron]"}, "lowest_mixture_of_other_formulas": [{"formula": "Co", "share_of_atoms": 0.722}, {"formula": "Co2Zn3", "space_group": "P4_132", "share_of_atoms": 0.278, "formation_energy_eV_per_atom": -0.069, "structure_is_from": "our own calculations"}], "energy_above_that_mixture_meV_per_atom": 63}, "structure": {"cell": {"a": 4.32, "c": 4.091}, "sites": [["Co", "2c", "1/3", "2/3", 0], ["Co", "3g", 0.3375, 0, 0.5], ["Zn", "1a", 0, 0, 0]], "relaxed_in": "r²SCAN", "before_relaxation": {"source": "a calculated one from the Alexandria database", "space_group": "P-62m", "cell": {"a": 4.358, "c": 4.111}, "sites": [["Co", "2c", "1/3", "2/3", 0], ["Co", "3g", 0.3364, 0, 0.5], ["Zn", "1a", 0, 0, 0]]}}, "notes_on_the_results": {"notes": ["The relaxed crystal is itself among the listed phases, one from Alexandria."]}, "run_times": {"relaxation_and_ground_state": ["The learned potential PET-OMat, first guess at the structure, which DFT may not use (6 atoms): 8 s on 4 vCPUs (AMD EPYC).", "r²SCAN single point, 10 runs: from 9 s (6 atoms, 162 k-points, spin-polarised) to 42 s (6 atoms, 810 k-points, spin-polarised, light settings) on 4 vCPUs (AMD EPYC), summing to 4.0 min.", "r²SCAN single point, 4 runs (spin-polarised): from 15 s (12 atoms, 500 k-points, light settings) to 27 s (6 atoms, 810 k-points, light settings) on 16 vCPUs, summing to 89 s.", "r²SCAN relaxation, 2 runs (6 atoms, 9×9×9 k-mesh, spin-polarised, 6 steps): 18 to 28 s each on 4 vCPUs (AMD EPYC).", "r²SCAN relaxation (12 atoms, 405 k-points, spin-polarised, 6 steps): 23 s on 16 vCPUs (AMD EPYC).", "r²SCAN single point with band energies (6 atoms, 12×12×12 k-mesh, bands at 255 k-points, spin-polarised): 19 s on 16 vCPUs (AMD EPYC).", "Together these used 54 vCPU-minutes."]}}